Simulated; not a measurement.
{"formula": "Gd3Ni8Sn4", "space_group": "P6_3mc", "property": "magnetic ground state among collinear orders", "method": {"name": "r²SCAN", "program": "dft", "known_error": "On metals of V to Ni other than oxides and halides in our tests, it told rightly whether a magnet has a net moment or is an antiferromagnet in 82 of 96, made strong magnets' net moments 14% too large on average, and gave moments to 13 of 22 that have no magnetic order. Its competing phases and elements may have used any of our builds. Put on one zero, their energies agreed within 0.13 meV per atom in nine of ten, but about one magnetic run in fifty ended in another state."}, "notes": ["The moments are spins alone, and a site's is that within a sphere whose radius is about 0.4 of its atom's shortest bond.", "A label such as Ni1 counts that element's sites, in the structure's order.", "The values with spin–orbit coupling rest on a further run, with no atom moved and the spins started along c. All the others leave it out.", "The polarisation is averaged over about 0.1 eV.", "Moments that are too large can reverse the polarisation's sign, as they do in iron.", "In our tests r²SCAN made most magnetic metals' net moments too large, a few by over half. A weak moment can be several times too large, and even a large one may not be real."], "caution": "Some of these results are doubtful; see the notes after them.", "values": {"magnetic_order": "ferromagnetic", "kind_of_order_is_decided_in_this_method": true, "net_moment_μB_per_formula_unit": 23.61, "magnetisation_T": 1.09, "site_moments_μB": {"Gd": 7.14, "Ni1": 0.52, "Ni2": -0.05, "Ni3": 0.25, "Ni4": 0.11}, "spin_polarisation_at_fermi_level_percent": 8, "with_spin_orbit": {"sizes_of_spin_moments_μB": {"Gd": 7.11, "Ni": {"from": 0.05, "to": 0.56}}, "net_spin_moment_μB_per_formula_unit": 23.71}, "without_it_on_the_same_k_points": {"sizes_of_spin_moments_μB": {"Gd": 7.14, "Ni": {"from": 0.05, "to": 0.57}}, "net_spin_moment_μB_per_formula_unit": 23.84}, "list_of_orders": [{"order": "parallel spins", "energy_meV_per_magnetic_atom": 0}, {"order": "spins opposed in 2/3 of the Gd–Gd pairs at 3.68 Å, none at 3.84 Å and 1/3 of the Gd–Ni1 pairs at 4.73 Å (0.4 μB on Ni)", "energy_meV_per_magnetic_atom": 10.5}, {"order": "spins opposed in none of the Gd–Gd pairs at 3.68 Å and all at 3.84 Å (no moment on Ni)", "energy_meV_per_magnetic_atom": 13.5}]}, "structure": {"cell": {"a": 8.844, "c": 7.48}, "sites": [["Gd", "6c", 0.4719, 0.5281, 0], ["Ni", "2a", 0, 0, 0.2185], ["Ni", "2b", "1/3", "2/3", 0.3082], ["Ni", "6c", 0.1031, 0.8969, 0.9768], ["Ni", "6c", 0.1637, 0.8363, 0.6631], ["Sn", "2b", "1/3", "2/3", 0.6748], ["Sn", "6c", 0.1668, 0.8332, 0.2965]], "relaxed_in": "r²SCAN", "starting_structure": "a calculated one from the Open Quantum Materials Database"}, "ground_state": {"method": "r²SCAN", "program": "dft", "energy_above_hull_meV_per_atom": 3}, "notes_on_the_results": {"notes": ["By their coarse meshes of k-points, the list's energies can be several meV off.", "This is the lowest state found from ten collinear starts. The list's distances and energies, per magnetic atom, are from rougher runs with fewer k-points, on the structure relaxed from parallel spins. With the two compared states relaxed and with the full k-points, the best other state lies 9.6 meV per magnetic atom higher. The list leaves out further states, from +13.5 up. The atoms that count as magnetic here are all of the Gd and 1/8 of the Ni."]}}